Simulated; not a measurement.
{"formula": "BaVSi2O7", "space_group": "I4/m", "property": "lattice thermal conductivity", "of": {"temperature_K": 300}, "method": {"name": "harmonic phonons by finite displacements in r²SCAN+U", "program": "Our DFT code for the forces and phonopy 4.13 for the interpolation, with our own scripts for the force constants and sums", "known_error": "In our tests of r²SCAN, 11 of 136 crystals with a measured structure had an imaginary mode, and in 7 crystals whose lowest mode was at 20i to 73i cm⁻¹, VASP's lay within 9 cm⁻¹ of it."}, "notes": ["Wavevectors q are in the reciprocal axes of the conventional cell.", "The remaining notes are on the crystal's structure and ground state.", "A real form can lie above another if it is made at high pressure or temperature. DFT can also misrank two forms, as r²SCAN puts rutile above anatase, and hcp Co above bcc.", "r²SCAN+U can choose the wrong magnetic order, or give one to a crystal that really has none.", "A U can give moments to a compound with one d electron that really has none, as it does the metal SrVO₃, and VO₂, whose ions really pair."], "values": {"conductivity_W_per_m_K": null}, "structure": {"cell": {"a": 7.063, "c": 11.458}, "sites": [["Ba", "4d", 0, 0.5, 0.25], ["V", "4e", 0, 0, 0.1601], ["Si", "8h", 0.2586, 0.2918, 0], ["O", "4e", 0, 0, 0.3001], ["O", "8h", 0.2289, 0.5202, 0], ["O", "16i", 0.1623, 0.214, 0.1183]], "relaxed_in": "r²SCAN+U (U = 1 eV on V)", "starting_structure": "a calculated one from the Materials Project"}, "ground_state": {"method": "r²SCAN+U", "program": "our DFT code", "energy_above_hull_meV_per_atom": 10, "magnetic_order": "antiferromagnetic"}, "notes_on_the_results": {"notes": ["No conductivity was calculated, since the Boltzmann equation needs every phonon to be real.", "There are imaginary modes at 1 of the 4 wavevectors that were calculated. The lowest calculated mode is 31i cm⁻¹ at q = (1/2, 1/2, 0). It has 74% of its kinetic energy on O and 25% on Ba. O moves furthest. So the crystal would distort at 0 K, unless zero-point motion prevents it. Heat can make such a structure stable, which harmonic phonons can't show.", "The remaining notes are on the crystal's structure and ground state.", "The crystal lies 10 meV per atom above another structure of this formula, one from the Materials Project in space group Cmcm."]}, "run_times": {"this_property": ["Our DFT code, r²SCAN+U single point (22 atoms, 4×4×4 k-mesh, spin-polarised): 42 s on 4 vCPUs (AMD EPYC).", "Our DFT code, r²SCAN+U single point, 82 runs (spin-polarised): from 19 s (22 atoms, 4×4×4 k-mesh) to 80 s (44 atoms, 32 k-points) on 16 vCPUs (AMD EPYC), summing to 64 min.", "Our DFT code, PBEsol+U single point, 5 runs (22 atoms, spin-polarised): from 6 s (16 k-points, light settings) to 58 s (128 k-points) on 4 vCPUs (AMD EPYC), summing to 94 s.", "Our DFT code, PBEsol+U search for the lowest filling of the orbitals, 2 runs (22 atoms, 2×2×2 k-mesh, spin-polarised, light settings): 4 to 6 s each on 4 vCPUs (AMD EPYC).", "Our DFT code, PBEsol+U relaxation (22 atoms, 32 k-points, spin-polarised, 7 steps): 14 s on 16 vCPUs (AMD EPYC).", "Our DFT code, PBEsol+U single point with band energies, 2 runs (22 atoms, 128 k-points, spin-polarised): 24 s (bands at 31 k-points) and 27 s (bands at 53 k-points) on 16 vCPUs (AMD EPYC).", "Our DFT code, PBEsol+U DFPT permittivity and Born charges with their ground state (22 atoms, 4×4×4 k-mesh, 4×4×4 k-mesh for the field's response in a reduced basis, spin-polarised): 3.1 min on 16 vCPUs (AMD EPYC).", "phonopy, phonon spectrum and thermal properties from given force constants (22 atoms): 20 s on 4 vCPUs (Intel Xeon).", "phonopy, phonon density of states from given force constants (22 atoms): 8 s on 4 vCPUs (Intel Xeon).", "Together these used 18 vCPU-hours."]}}